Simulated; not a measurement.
{"series": "Crystals of Zr with 2 ligands bound by 1 Cl, 2 ligands bound by 2 N", "what_changes": "the ligands, or the crystal's form", "about": "These values are gathered from the members' own records, and the series may have further members that aren't given here. A pair of members is compared in the methods that have both. The methods disagree on it if two put it in opposite orders, each by more than any stated margin, and it's otherwise too close to tell if one is within that margin. Signs are counted likewise. A percentage is null where the mean size is within the margin. Agreement between methods doesn't show that they're right.", "quantities": [{"quantity": "the static energy of sublimation, in kJ/mol", "methods_and_checks": ["Plane-wave PAW DFT in VASP 6.6.1, at 520 eV, without spin–orbit coupling. rev-vdW-DF2 relaxed the crystal, with its cell and in its starting symmetry unless a mode at Γ proved clearly unstable, and the free molecule. r²SCAN-D4, r²SCAN+rVV10 and, in all but the dearest crystals, PBE0-D4 are single points on those structures. The compound is taken to stay this crystal and to evaporate whole: melting, other crystal forms, the loss of a ligand and decomposition weren't calculated, so a value doesn't show that it can be sublimed. In a check against measurements, rev-vdW-DF2 met our marks for enthalpies and temperatures, but missed our mark for changes between like compounds. They're mostly halides, carbonyls, cyclopentadienyls and β-diketonates, with no amide or alkoxide. Some vibrations, single points and gases' shapes were redone after its first scores. On 69 measured crystals the enthalpy's mean error was 13% in rev-vdW-DF2, 13% in r²SCAN-D4, 19% in r²SCAN+rVV10 and 11% in PBE0-D4, with biases of +8%, +3%, +17% and +3%. Part of that is the measurements', as two of one compound differ by 13% on average, in the 39 that have several. In rev-vdW-DF2 the change between 92 like pairs was off by 14 kJ/mol (81% of its mean size), with the right sign in 40 of the 53 changes of 10 kJ/mol or more. On 29, the kelvins at which a measured pressure is reached were off by 8%, 12%, 8% and 12%, in that order of methods, and the pressures by a mean 1.0, 1.6, 1.0 and 1.7 powers of ten. For the 16 metal-organics, hypothetical packings included, log10 of the calculated pressure over the measured one averaged +1.2, +1.9, +0.1 and +2.4, and 9 M(acac)3's entropies of sublimation were 12 to 20% too high, which r²SCAN+rVV10's high enthalpies offset. Hypothetical packings were off by 24% in 25 enthalpies and 15% in 6 temperatures, in rev-vdW-DF2. The worst temperature, ZrBr4's, was off by -44%."], "members": [{"member": "Zr(iPr-amd)2Cl2 (iPr-amd is CC(C)N=C(C)[N-]C(C)C) in P2_1/c, COD 4081121", "rev-vdW-DF2": 139.7, "r²SCAN-D4": 120.3, "r²SCAN+rVV10": 143.6, "PBE0-D4": 115.1}, {"member": "Zr(C9H20N3)2Cl2 (C9H20N3 is CCN=C([N-]C(C)(C)C)N(C)C) in P2_1/c, COD 4079686", "rev-vdW-DF2": 161.3, "r²SCAN-D4": 142.6, "r²SCAN+rVV10": 168.8, "PBE0-D4": 133.3}, {"member": "Zr(C12H24N3)2Cl2 (C12H24N3 is CC(C)N=C([N-]C(C)C)N1CCCCC1) in P-1, hypothetical, packed as its analogue in COD 2228746", "rev-vdW-DF2": 183.1, "r²SCAN-D4": 158.5, "r²SCAN+rVV10": 188.2, "PBE0-D4": 150.3}], "agreement": {"margin": 2.0, "all methods": {"on_each_member's_sign": {"agree": 3, "disagree": 0}, "on_each_pair's_order": {"agree": 3, "disagree": 0}}, "r²SCAN-D4 against rev-vdW-DF2": {"on_each_member's_sign": {"agree": 3, "disagree": 0}, "on_each_pair's_order": {"agree": 3, "disagree": 0}, "mean_difference": -20.9, "mean_absolute_difference_as_percent_of_the_mean_size": 13.0, "mean_absolute_difference_in_changes_between_members_as_percent_of_their_mean_size": 13.6}, "r²SCAN+rVV10 against rev-vdW-DF2": {"on_each_member's_sign": {"agree": 3, "disagree": 0}, "on_each_pair's_order": {"agree": 3, "disagree": 0}, "mean_difference": 5.5, "mean_absolute_difference_as_percent_of_the_mean_size": 3.4, "mean_absolute_difference_in_changes_between_members_as_percent_of_their_mean_size": 8.3}, "PBE0-D4 against rev-vdW-DF2": {"on_each_member's_sign": {"agree": 3, "disagree": 0}, "on_each_pair's_order": {"agree": 3, "disagree": 0}, "mean_difference": -28.5, "mean_absolute_difference_as_percent_of_the_mean_size": 17.6, "mean_absolute_difference_in_changes_between_members_as_percent_of_their_mean_size": 18.9}}}]}